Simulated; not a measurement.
{"formula": "ZnIn4P4S", "space_group": "R3m", "property": "core-level binding energy in X-ray photoemission", "of": {"line": "Zn 2p3/2"}, "method": {"name": "HSE06 without the valence electrons' spin–orbit coupling, with a core electron taken out of one atom in a supercell of 90 atoms, and the valence electrons relaxed (ΔSCF)", "program": "dft", "known_error": "In our tests without moments, this calculation in HSE06 put 15 measured lines of elements past Ti too low by 0.4 to 2.8 eV, so only differences between one element's crystals should be set against measurements."}, "notes": ["The hole leaves the supercell charged. The DFT code adds 0.17 eV for its periodic images, with the electrons' permittivity of 8.5 to 8.8 that it gives in r²SCAN.", "Counted from the valence band's top, an energy tells as much of that top as of the atom's charge, and a spectrum that is counted from the Fermi level would lie higher.", "The energies are the calculation's own, with no measured line to set their scale. In the supercell, the DFT code's search for a lower state of the electrons was off. Satellites, vibrations and surfaces are left out."], "caution": "The crystal's structure or ground state is in some doubt; see the notes after the results.", "values": {"binding_energy_from_the_valence_band_top_eV": 1018.88, "counted_from": "the valence band's top"}, "structure": {"cell": {"a": 4.113, "c": 50.026}, "sites": [["Zn", "3a", 0, 0, 0], ["In", "3a", 0, 0, 0.2001], ["In", "3a", 0, 0, 0.3966], ["In", "3a", 0, 0, 0.6015], ["In", "3a", 0, 0, 0.7983], ["P", "3a", 0, 0, 0.0461], ["P", "3a", 0, 0, 0.2513], ["P", "3a", 0, 0, 0.4478], ["P", "3a", 0, 0, 0.8495], ["S", "3a", 0, 0, 0.6516]], "relaxed_in": "r²SCAN+rVV10", "starting_structure": "a calculated one, made by putting other elements into a structure from the Materials Project or the Crystallography Open Database and relaxing it with the learned potential PET-OMat"}, "ground_state": {"method": "r²SCAN+rVV10", "program": "dft", "energy_above_hull_meV_per_atom": 38, "magnetic_order": "none"}, "notes_on_the_results": {"notes": ["The same calculation in plain r²SCAN gives 1024.39 eV. Part of that difference is the core's own, and alike in all of the element's crystals.", "The remaining notes are on the crystal's structure and ground state.", "At its size, the gap in r²SCAN+rVV10 is typically 20 to 40% too narrow, by our tests, and can be under half the real one."]}, "run_times": {"this_property": ["HSE06 single point (10 atoms, 36 k-points): 17 s on 16 vCPUs (AMD EPYC).", "r²SCAN DFPT permittivity and Born charges with their ground state (10 atoms, 169 k-points, 675-point k-mesh for the density and further k-points of its own for the field's response): 91 s on 16 vCPUs (AMD EPYC).", "pydefect, image-charge correction: 2 s on 4 vCPUs (AMD EPYC).", "HSE06 ΔSCF core-level binding energy from a ground state and a spin-polarised core-hole run (90 atoms, 4 k-points): 69 min on 32 vCPUs (Intel Xeon).", "r²SCAN+rVV10 single point (10 atoms, 36 k-points): 10 s on 4 vCPUs (AMD EPYC).", "r²SCAN single point (10 atoms, 36 k-points): 11 s on 4 vCPUs (AMD EPYC).", "r²SCAN ΔSCF core-level binding energy from a ground state and a spin-polarised core-hole run (90 atoms, 4 k-points): 2.5 min on 16 vCPUs (AMD EPYC).", "Together these used 38 vCPU-hours."]}}